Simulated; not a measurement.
{"material": "amorphous Hf₇₈La₂₂ oxynitride with 44% N", "family": "amorphous high-κ oxides", "design": {"base": "Hf", "second": "La", "second_percent": 22, "third": null, "third_percent": 0, "fourth": null, "fourth_percent": 0, "nitrogen": 44}, "nominal_atomic_percent": {"Hf": 30.6, "La": 8.63, "N": 26.74, "O": 34.03}, "method": "One cell of this glass, which learned potentials quenched from the melt and DFT then relaxed. One cell's values scatter about the glass's. Springs kept the hot anions from pairing. So fast a quench leaves more disorder than a real glass has, and the composition may really crystallise or unmix. VASP then calculated the cells in r²SCAN+rVV10 at one k-point, without spin. A cell counts as relaxed if no force is over 0.15 eV/Å. A learned potential proposes how the ions follow a strain or a field, and directions in which it slides are pinned. That can leave one cell's modulus a fifth too high. The moduli are Voigt's averages, an upper bound. Neighbours are counted within 1.32 times the cation's usual distance to its three nearest anions, and their means are over the cations. The mean bond length averages each kind of bond's median. The formation energy is from the elements' crystals and molecules, whose runs had their own cutoff and k-meshes, with no correction. The electrons' responses are plain r²SCAN's. The spectrum is of independent electrons on a finer mesh, with the empty bands raised by HSE06's shift. Tauc's line is fitted where α is 30,000 to 200,000 per cm, and no gap is given where it ends well below the cells' lowest transitions. The index is at 633 nm, from ε∞ in a finite field, with that spectrum's dispersion.", "check_against_measurements": {"summary": "Against measurements on dense films and bulk glasses of oxides and oxynitrides, this method's mean error, and its root-mean-square error in a change, were: density 1% low and 5% (45 cases); Young's modulus 18% low and 21% (29 cases); index 1% high and 3% (34 cases); dielectric constant κ 3% low and 37% (76 cases); Tauc gap 13% low and 23% (31 cases, and 1 with no value). Over amorphous materials of all sorts, they were 1% high and 2% for 50 bond lengths, and 1% high and 13% for 53 coordination numbers. No formation energy or thermal conductivity was compared.", "properties": {"density": {"bar": "met", "least_change_taken_as_resolved": "12%"}, "Young's modulus": {"bar": "missed, with an error in a change of 21% (23% among films), against a bar of 11% and 64% for predicting no change", "least_change_taken_as_resolved": "26%"}, "refractive index": {"bar": "missed, with an error in a change of 4.1% among films, against a bar of 3.5% and 19% for predicting no change", "least_change_taken_as_resolved": "7%"}, "dielectric constant κ": {"bar": "missed, with an error in a change of 37% (45% among films), against a bar of 15% and 90% for predicting no change", "least_change_taken_as_resolved": "57%"}, "Tauc gap": {"bar": "missed, with an error in a change of 23%, against a bar of 9% and 39% for predicting no change", "least_change_taken_as_resolved": "26%"}, "mean bond length": {"bar": "missed, with an error in a change of 2.7% among films, against a bar of 2% and 22% for predicting no change", "least_change_taken_as_resolved": "4%"}, "mean coordination number": {"bar": "missed, with an error in a change of 13% (15% among films), against a bar of 10% and 69% for predicting no change", "least_change_taken_as_resolved": "17%"}}}, "atoms_in_the_cell": {"Hf": 30, "La": 9, "N": 27, "O": 33}, "density_g_per_cm3": 8.426, "youngs_modulus_gpa": 111.273, "mean_coordination": 5.59, "mean_bond_length_angstrom": 2.207, "formation_energy_ev_per_atom": -2.775, "static_dielectric_constant": 19.715, "refractive_index": 2.321, "tauc_gap_ev": 3.482, "bulk_modulus_gpa": 106.929, "shear_modulus_gpa": 41.941, "electronic_dielectric_constant": 5.083, "hse06_gap_between_levels_at_gamma_ev": 3.324, "failures": [], "structure_from_the_learned_potential": {"cubic_cell_side_angstrom": 11.405, "positions_angstrom": {"Hf": [[8.58, 9.104, 0.708], [5.923, 9.729, 10.374], [2.466, 8.442, 0.437], [7.778, 10.944, 5.73], [2.138, 5.329, 9.634], [3.814, 3.854, 6.96], [9.409, 10.545, 9.242], [7.297, 8.567, 7.432], [2.262, 0.915, 5.78], [7.292, 1.318, 10.93], [10.866, 10.199, 6.073], [2.782, 10.872, 3.026], [0.885, 4.156, 6.251], [10.706, 6.547, 10.983], [10.164, 1.847, 5.422], [1.105, 2.342, 2.809], [0.181, 8.187, 2.793], [0.923, 8.896, 9.159], [5.831, 10.258, 2.152], [4.079, 7.4, 8.274], [5.229, 7.123, 1.018], [1.414, 5.542, 1.517], [5.03, 9.672, 5.565], [5.328, 3.97, 9.719], [2.001, 8.499, 5.409], [0.515, 11.2, 0.653], [5.544, 0.755, 7.644], [8.253, 2.591, 7.969], [10.319, 3.187, 0.192], [10.179, 4.52, 3.692]], "La": [[3.808, 2.438, 0.901], [10.482, 6.959, 7.066], [3.893, 5.22, 3.675], [7.765, 7.474, 3.58], [0.417, 1.707, 8.653], [5.451, 1.766, 4.251], [7.069, 4.204, 1.496], [7.75, 6.213, 9.695], [8.862, 0.602, 2.561]], "N": [[0.309, 2.876, 4.633], [8.595, 2.299, 0.802], [2.356, 3.883, 2.346], [6.82, 8.542, 5.457], [9.139, 9.742, 7.212], [6.846, 8.448, 1.663], [1.468, 9.714, 1.947], [3.778, 8.294, 6.426], [0.565, 7.486, 0.837], [6.826, 11.072, 3.891], [9.661, 11.337, 4.884], [7.136, 10.969, 0.653], [7.25, 1.471, 6.539], [0.724, 4.936, 11.097], [5.883, 2.724, 11.228], [4.218, 0.391, 6.116], [8.728, 1.087, 9.296], [1.792, 10.431, 4.905], [2.085, 2.619, 7.082], [7.229, 4.034, 8.874], [2.475, 7.513, 9.649], [6.29, 10.363, 7.187], [4.071, 5.373, 8.336], [4.519, 9.153, 0.411], [3.237, 6.618, 1.249], [5.827, 8.093, 9.006], [10.72, 7.744, 9.356]], "O": [[0.806, 5.082, 8.1], [4.895, 3.768, 5.349], [5.817, 6.188, 2.696], [10.079, 10.448, 11.326], [8.473, 5.29, 3.174], [2.068, 0.917, 1.475], [10.622, 5.207, 5.543], [7.979, 9.274, 9.99], [8.31, 6.797, 7.545], [9.663, 8.971, 2.427], [5.263, 3.374, 2.597], [4.801, 2.615, 8.253], [5.666, 0.161, 9.66], [0.114, 1.659, 10.945], [5.898, 5.659, 11.157], [11.252, 6.067, 2.884], [11.054, 8.486, 4.922], [11.094, 0.811, 2.257], [10.152, 2.869, 7.216], [3.29, 3.851, 10.409], [9.462, 4.783, 10.76], [1.618, 10.066, 10.686], [8.913, 7.185, 0.271], [11.0, 3.607, 2.002], [4.293, 9.577, 3.591], [1.919, 7.437, 3.775], [0.865, 8.706, 7.143], [2.506, 5.048, 5.717], [9.026, 2.678, 4.006], [2.697, 1.454, 3.932], [4.541, 0.439, 2.267], [11.339, 10.75, 8.743], [0.277, 0.647, 6.526]]}}, "structure_relaxed_by_dft": {"cubic_cell_side_angstrom": 11.397, "positions_angstrom": {"Hf": [[8.567, 9.108, 0.688], [5.901, 9.753, 10.338], [2.49, 8.459, 0.391], [7.734, 10.907, 5.69], [2.109, 5.292, 9.667], [3.835, 3.87, 6.989], [9.323, 10.505, 9.231], [7.192, 8.521, 7.359], [2.264, 0.933, 5.713], [7.312, 1.359, 10.923], [10.806, 10.153, 6.212], [2.835, 10.866, 2.964], [0.908, 4.134, 6.272], [10.66, 6.521, 11.045], [10.186, 1.806, 5.435], [1.14, 2.351, 2.813], [0.166, 8.232, 2.765], [0.83, 8.811, 9.178], [5.877, 10.313, 2.171], [4.02, 7.403, 8.298], [5.244, 7.149, 1.0], [1.441, 5.594, 1.573], [4.872, 9.728, 5.595], [5.337, 3.994, 9.744], [1.947, 8.429, 5.399], [0.537, 11.199, 0.639], [5.568, 0.786, 7.656], [8.263, 2.576, 7.947], [10.36, 3.199, 0.191], [10.171, 4.511, 3.682]], "La": [[3.84, 2.471, 0.942], [10.389, 6.92, 7.024], [3.949, 5.24, 3.709], [7.745, 7.486, 3.582], [0.502, 1.613, 8.626], [5.492, 1.82, 4.265], [7.118, 4.244, 1.482], [7.755, 6.241, 9.669], [8.917, 0.582, 2.557]], "N": [[0.395, 2.794, 4.672], [8.621, 2.308, 0.807], [2.365, 3.938, 2.407], [6.722, 8.643, 5.382], [9.034, 9.648, 7.205], [6.849, 8.478, 1.665], [1.479, 9.723, 1.915], [3.733, 8.252, 6.429], [0.568, 7.53, 0.817], [6.884, 11.169, 3.821], [9.642, 11.292, 4.954], [7.189, 10.972, 0.622], [7.253, 1.453, 6.516], [0.701, 4.921, 11.158], [5.895, 2.76, 11.261], [4.229, 0.466, 6.115], [8.642, 1.039, 9.247], [1.992, 10.373, 4.89], [2.122, 2.603, 7.096], [7.246, 3.999, 8.894], [2.421, 7.496, 9.666], [6.189, 10.335, 7.213], [4.049, 5.385, 8.386], [4.522, 9.164, 0.372], [3.253, 6.645, 1.212], [5.79, 8.063, 9.011], [10.628, 7.617, 9.344]], "O": [[0.797, 5.03, 8.128], [4.939, 3.811, 5.386], [5.823, 6.235, 2.691], [10.093, 10.434, 11.254], [8.454, 5.284, 3.232], [2.088, 0.931, 1.42], [10.642, 5.165, 5.535], [7.94, 9.214, 9.99], [8.202, 6.749, 7.44], [9.656, 9.05, 2.411], [5.295, 3.432, 2.62], [4.81, 2.637, 8.278], [5.623, 0.21, 9.689], [0.12, 1.655, 10.894], [5.926, 5.671, 11.142], [11.158, 6.102, 2.822], [11.062, 8.501, 4.95], [11.152, 0.786, 2.283], [10.19, 2.8, 7.248], [3.282, 3.826, 10.419], [9.412, 4.777, 10.825], [1.577, 10.093, 10.607], [8.852, 7.162, 0.299], [11.0, 3.573, 2.028], [4.372, 9.606, 3.548], [1.878, 7.388, 3.726], [0.843, 8.614, 7.167], [2.523, 5.067, 5.758], [9.073, 2.673, 4.023], [2.756, 1.439, 3.869], [4.571, 0.47, 2.213], [11.227, 10.635, 8.568], [0.328, 0.595, 6.485]]}}, "run_times": ["melt and quench on the learned potential PET-MAD-S 1.6 (with VASP's single points, to correct its pressure), 6 runs (97 to 102 atoms): 5,742 to 6,956 s each on 4 vCPUs (AMD EPYC).", "r²SCAN+rVV10 relaxation in VASP, 6 runs (97 to 102 atoms): 597 to 1,712 s each on 16 vCPUs (AMD EPYC, Intel Xeon).", "r²SCAN response to a field in VASP, 4 runs (97 to 102 atoms): 1,560 to 3,828 s each on 16 vCPUs (AMD EPYC, Intel Xeon).", "r²SCAN response to a field in VASP (again, by damped steps, as the Born charges had missed their sum rule), 2 runs (99 to 102 atoms): 4,173 to 4,645 s each on 16 vCPUs (AMD EPYC).", "r²SCAN+rVV10 force constants in VASP, 4 runs (97 to 102 atoms): 956 to 1,288 s each on 16 vCPUs (AMD EPYC, Intel Xeon).", "r²SCAN+rVV10 elastic constants in VASP, 6 runs (97 to 102 atoms): 1,388 to 2,370 s each on 16 vCPUs (AMD EPYC, Intel Xeon).", "HSE06 levels in VASP, 4 runs (97 to 102 atoms): 343 to 419 s each on 16 vCPUs (AMD EPYC, Intel Xeon).", "r²SCAN optical spectrum in VASP, 4 runs (97 to 102 atoms): 652 to 1,138 s each on 16 vCPUs (AMD EPYC, Intel Xeon)."]}